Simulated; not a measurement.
{"formula": "CsRbTeF6", "space_group": "P3", "property": "refractive index and optical absorption", "method": {"name": "r²SCAN by independent particles, moved to HSE06's gap, without excitons, local fields, phonons or spin–orbit coupling", "program": "dft", "known_error": "In our tests on 54 crystals with direct gaps over 1.2 eV, it missed the refractive index measured below the gap by 3% on average, while Abbe numbers were about a quarter too high, and absorption near the edge was often only half the measured."}, "notes": ["If p, d or f levels of Te form a band edge, spin–orbit coupling mixes them, which can brighten a weak or forbidden transition, though not one that parity forbids, and can shrink the spread between polarisations.", "The onsets rest on HSE06's gap, which is too narrow in such halides, and leave out excitons, which lower a real edge and so take back part of that error. In our tests on five, that gap lay from 1.5 eV under the measured edge of absorption to 0.3 above it.", "Coordinates of k are in the reciprocal axes of the conventional cell.", "The remaining notes are on the crystal's structure and ground state.", "The gap of a halide in r²SCAN is typically 25 to 35% too narrow, by our tests.", "With spin–orbit coupling a gap in r²SCAN is usually too narrow, so it needn't be nearer the real one than the gap without."], "caution": "Some of these results are doubtful; see the notes after them.", "structure": {"cell": {"a": 6.656, "c": 4.407}, "sites": [["Cs", "1a", 0, 0, 0], ["Rb", "1b", "1/3", "2/3", 0.3912], ["Te", "1c", "2/3", "1/3", 0.7619], ["F", "3d", 0.022, 0.4527, 0.8887], ["F", "3d", 0.4108, 0.2462, 0.4705]], "relaxed_in": "r²SCAN", "starting_structure": "a calculated one from the Alexandria database"}, "values": {"refractive_index_at_long_wavelengths": 1.58, "electronic_permittivity": 2.5, "refractive_index_at_589_nm": 1.6, "refractive_index_at_589_nm_by_polarisation": {"across c": 1.62, "along c": 1.55}, "birefringence_at_long_wavelengths": 0.064, "birefringence_at_589_nm": 0.07, "abbe_number": 46, "onset_of_direct_absorption_at_1_per_μm_eV": 6.23, "onset_above_band_gap_eV": 0.01, "onset_of_direct_absorption_at_10_per_μm_eV": 6.24, "direct_absorption_at_589_nm_per_μm": 0, "efficiency_of_an_ideal_solar_cell_0.5_μm_thick_by_direct_absorption_percent": 0.0}, "ground_state": {"method": "r²SCAN", "program": "dft", "energy_above_hull_meV_per_atom": 3, "magnetic_order": "none"}, "notes_on_the_results": {"notes": ["Every transition is moved up by 0.97 eV, which makes the least direct gap 6.23 eV, as in HSE06. That is also its band gap, to within 0.02 eV.", "The transition across r²SCAN's least direct gap, at a point near k = (0.67, −0.33, 0.49), is weak: its Kane energy 2|p|²/m is 0.82 eV, as a mean over polarisations (0.00 across c and 2.5 along c). The first transition at that point whose mean Kane energy is 1 eV or more lies 0.84 eV higher. But absorption is strong just above that gap, so the transition across the least direct gap doesn't describe the edge.", "Some polarisation reaches 1 per μm at 6.23 eV, and at 6.40 eV all of them do, a spread of 0.16 eV. By axis, it is first reached at 6.40 eV across c and 6.23 eV along c.", "Up to 13 eV, the mean ε₂, smoothed by 0.1 eV, has 5 peaks, of which the lowest in energy and the most prominent are 5.1 at 7.0 eV, 1.4 at 8.9 eV, 3.3 at 9.8 eV and 2.5 at 12.0 eV.", "Spin–orbit coupling, which is left out, narrows the least direct gap by 0.16 eV, and may move the onsets by as much."]}, "run_times": {"this_property": ["HSE06 single point with band energies (9 atoms, 36 k-points, bands at 4 k-points): 16 s on 16 vCPUs (AMD EPYC).", "r²SCAN single point with independent-particle optics (9 atoms, 144 k-points, 72 bands, k·p interpolation between the k-points): 21 s on 4 vCPUs (AMD EPYC).", "r²SCAN single point with independent-particle optics (9 atoms, 144 k-points, 1 k-point for the optics, 21 empty bands): 12 s on 4 vCPUs (AMD EPYC).", "Together these used 6.5 vCPU-minutes."]}}